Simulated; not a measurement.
{"what": "Decomposition of cyclo[C(CH2CH3)CH2CH2CH2CH] in the gas", "formula": "C7H12", "about": "The first step by which one uncharged molecule falls into two, in the gas, which competes with atomic layer deposition. Routes of several steps, chains of radicals, reactions between molecules and those on surfaces weren't searched, and any of them can be far faster. The molecule is a precursor, a co-reactant or a possible by-product of a cycle that deposits a conductor, and may never have been made. Formulas show which atoms are joined, and no multiple bonds.", "method": {"program": "The DFT code, in Gaussian basis sets, with all electrons and scalar relativity (X2C), but for the values that are marked as in plane waves.", "search": "The learned potential OrbMol-v2 searched each species' shapes, conformers and spins. It also ranked the breaking of every bond outside a ring, and the usual eliminations, in which an atom or group moves through a ring of up to six to another that then leaves. It sought the saddles of up to six with low products. DFT followed the loss of each ligand from a metal, and what the potential found likeliest of the rest. Retro-ene steps, those that break two bonds of a ring, and most within one alkyl group weren't searched.", "structures": "The lowest few forms of each low spin, and the saddles, were relaxed in PBE0-D3(BJ), which also gave the harmonic vibrations. That used x2c-TZVPPall on C and H, and the energies' basis on other atoms.", "energies": "Single points on those structures, each with a search for lower electronic states, in x2c-TZVPPall (quadruple zeta from K on) with added diffuse functions, and with no counterpoise correction. Open shells are unrestricted, and so is a singlet where that lowers it. Each species has the spin that is lowest in ωB97M-V, which is the main method, and a saddle has the molecule's. ωB97M(2) is a double hybrid, which can fail badly for a partly filled d shell.", "CCSD(T)": "On restricted Hartree–Fock orbitals, in x2c-TZVPPall, plus MP2's change on going to x2c-QZVPPall with added diffuse functions. Hf to Hg instead have cc-pwCVTZ-PP and cc-pwCVQZ-PP, with core potentials. The valence is correlated, with any shells just under it. It isn't extrapolated to a complete basis.", "plane_waves": "Four functionals that are used on metals' surfaces are shown for comparison, and enter no rate. They are PAW single points on the same structures and spins, with 10 Å or more between periodic images, and cutoffs centred on 510 or 570 eV. RPBE has no dispersion, and optB88-vdW is close kin to rev-vdW-DF2, so their agreement shows little.", "thermal_terms": "An ideal gas of rigid rotors with unscaled harmonic vibrations, in one conformer. The entropy of modes under about 100 cm⁻¹ is damped by Grimme's formula. All the methods share these terms, and the spin–orbit shift.", "charges_and_bond_orders": "Intrinsic charges come from the DFT code's own form of intrinsic atomic orbitals, and bond orders are Wiberg–Mayer indices in similar orbitals.", "rates": "A channel with a saddle has transition-state theory's rate, with no tunnelling. One without is a rough ceiling, as no path was calculated: the equilibrium constant, times the rate at which its products would rejoin at every collision of hard spheres 5 Å across. That ceiling and kT/h cap every channel. A barrier to rejoining, a change of spin or the need to line up can make the real rate lower by powers of ten. Each is then slowed to 100 Pa of N2 by Lindemann and Hinshelwood's formula, with strong collisions and harmonic states. They're forward rates alone, and an error of 10 kJ/mol changes one 8-fold at 300 °C. The shared entropies' error can be tenfold too, and isn't in the spread."}, "check_against_measurements": "On 36 measured main-group bond enthalpies (nearly all to H, halogens or alkyls, and none of them to Ga or In), ωB97M-V is off by a mean of 10 kJ/mol (3.1%), and passes the marks that were set beforehand. A check on 9 measured activation energies (of β-hydride elimination from alkyls of B, Al and Ga, and of the decay of SiH4, Si2H6 and GeH4) missed its marks, as only 5 gave a saddle in PBE0. With ωB97M-V added for such saddles, 9 of the same cases give one, and ωB97M-V is off by a mean of 10 kJ/mol (6.3%), and most on Si2H6, whose saddle lies under its products. Its changes between like molecules are 83% off, and too few are clear for a verdict. Against 5 measured rates of silanes' and aluminium alkyls' eliminations at high pressure, the rates were off by a mean factor of 18.1 in ωB97M-V, 19.8 in PBE0-D3(BJ) and 86.0 in r²SCAN-D4. As free-energy barriers, in ωB97M-V, 8 differences between them of over 0.2 eV (0.68 on average) were 29% off, and 100% had the right sign. So ωB97M-V missed our pass mark (tenfold, with differences under 50% off and 85% right in sign). No transition metal's rate was checked, nor the slowing at low pressure.", "searched": {"starts_of_the_molecule": 24, "channels_ranked_by_the_learned_potential": 13, "saddles_sought": 4, "saddles_that_it_found": 4}, "doubts": ["A molecule with a ring or a multiple bond often falls apart fastest by a shift of hydrogen, a retro-ene step or its ring's opening, which the total lacks."], "channels": [{"reaction": "cyclo[C(CH2CH3)CH2CH2CH2CH] → cyclo[C(CH2)CH2CH2CH2CH] + CH3", "how": "a covalent bond breaks", "products_less_the_molecule": {"enthalpy_at_298_K_kJ_per_mol": {"ωB97M-V": 315.1, "PBE0-D3(BJ)": 302.1, "r²SCAN-D4": 272.0, "ωB97M(2)": 321.0, "CCSD(T)": 312.4}, "agreement": "They agree on its sign, and span 49 kJ/mol, or 16% of ωB97M-V's.", "the_same_in_plane_waves": {"rev-vdW-DF2": 300.5, "r²SCAN+rVV10": 273.8, "optB88-vdW": 292.5, "RPBE": 267.2}, "PBE0-D3(BJ)_entropy_at_298_K_and_1_bar_J_per_mol_K": 166}, "ceiling_on_the_forward_rate_at_300_°C": {"log10_per_s_in_100_Pa_of_N2": {"ωB97M-V": -9.8, "PBE0-D3(BJ)": -8.7, "r²SCAN-D4": -5.9, "ωB97M(2)": -10.4, "CCSD(T)": -9.6}, "in_ωB97M-V": {"at_high_pressure": {"log10_per_s": -9.8, "Arrhenius_energy_kJ_per_mol": 318, "log10_of_the_prefactor_per_s": 19.1}, "log10_of_the_share_of_10_Pa_of_this_reactant_that_this_step_alone_would_split_at_equilibrium": -7.9}}}, {"reaction": "cyclo[C(CH2CH3)CH2CH2CH2CH] → cyclo[C(CH2CH3)CHCH2CHCH] + H2", "how": "H moves from C to H through a ring of 5 atoms, and the bond between that H and C breaks", "products_less_the_molecule": {"enthalpy_at_298_K_kJ_per_mol": {"ωB97M-V": 106.0, "PBE0-D3(BJ)": 114.0, "r²SCAN-D4": 100.3, "ωB97M(2)": 106.3, "CCSD(T)": 102.1}, "agreement": "They agree on its sign, and span 14 kJ/mol, or 13% of ωB97M-V's.", "the_same_in_plane_waves": {"rev-vdW-DF2": 87.4, "r²SCAN+rVV10": 101.4, "optB88-vdW": 85.4, "RPBE": 80.3}, "PBE0-D3(BJ)_entropy_at_298_K_and_1_bar_J_per_mol_K": 115}, "saddle": {"notes": "It's the lowest of 24 tries with the learned potential, refined in PBE0-D3(BJ). Only the potential's own saddle, which lies close by, was followed downhill to both sides.", "over_the_molecule": {"enthalpy_at_298_K_kJ_per_mol": {"ωB97M-V": 249.4, "PBE0-D3(BJ)": 234.6, "r²SCAN-D4": 221.5, "ωB97M(2)": 249.3, "CCSD(T)": 248.0}, "agreement": "They agree on its sign, and span 28 kJ/mol, or 11% of ωB97M-V's.", "the_same_in_plane_waves": {"rev-vdW-DF2": 208.5, "r²SCAN+rVV10": 222.4, "optB88-vdW": 214.5, "RPBE": 217.1}, "PBE0-D3(BJ)_entropy_at_298_K_and_1_bar_J_per_mol_K": -6}, "in_PBE0-D3(BJ)": {"imaginary_wavenumber_cm⁻¹": 1326, "breaking": [{"bond": "C–H", "length_Å": 1.581, "PBE0_order": 0.37}, {"bond": "C–H", "length_Å": 1.575, "PBE0_order": 0.37}], "forming": [{"bond": "H–H", "length_Å": 0.958, "PBE0_order": 0.51}], "atoms_Å": "C 0.000 0.000 0.000; H 0.641 -0.382 -0.796; H -0.206 1.052 -0.208; H 0.563 -0.058 0.933; C -1.291 -0.806 0.094; H -1.927 -0.391 0.880; H -1.850 -0.703 -0.842; C -1.053 -2.255 0.366; C -1.427 -2.954 1.509; H -1.977 -2.529 2.339; C -1.195 -4.321 1.305; H -1.334 -5.081 2.063; H -2.192 -4.475 0.088; C -0.155 -4.410 0.222; H -0.154 -5.342 -0.340; H 0.837 -4.241 0.661; C -0.569 -3.197 -0.562; H -0.137 -2.930 -1.519; H -1.923 -3.990 -0.693"}}, "forward_rate_at_300_°C": {"log10_per_s_in_100_Pa_of_N2": {"ωB97M-V": -10.0, "PBE0-D3(BJ)": -8.7, "r²SCAN-D4": -7.5, "ωB97M(2)": -10.0, "CCSD(T)": -9.9}, "in_ωB97M-V": {"at_high_pressure": {"log10_per_s": -10.0, "Arrhenius_energy_kJ_per_mol": 253, "log10_of_the_prefactor_per_s": 13.0}, "log10_of_the_share_of_10_Pa_of_this_reactant_that_this_step_alone_would_split_at_equilibrium": -0.1}}}, {"reaction": "cyclo[C(CH2CH3)CH2CH2CH2CH] → cyclo[C(CH2CH3)CH2CH2CHCH] + H", "how": "a covalent bond breaks", "products_less_the_molecule": {"enthalpy_at_298_K_kJ_per_mol": {"ωB97M-V": 350.4, "PBE0-D3(BJ)": 332.0, "r²SCAN-D4": 322.6, "ωB97M(2)": 355.1, "CCSD(T)": 353.5}, "agreement": "They agree on its sign, and span 32 kJ/mol, or 9% of ωB97M-V's.", "the_same_in_plane_waves": {"rev-vdW-DF2": 339.7, "r²SCAN+rVV10": 322.8, "optB88-vdW": 336.6, "RPBE": 317.2}, "PBE0-D3(BJ)_entropy_at_298_K_and_1_bar_J_per_mol_K": 117}, "ceiling_on_the_forward_rate_at_300_°C": {"log10_per_s_in_100_Pa_of_N2": {"ωB97M-V": -15.2, "PBE0-D3(BJ)": -13.5, "r²SCAN-D4": -12.6, "ωB97M(2)": -15.6, "CCSD(T)": -15.4}, "in_ωB97M-V": {"at_high_pressure": {"log10_per_s": -15.2, "Arrhenius_energy_kJ_per_mol": 352, "log10_of_the_prefactor_per_s": 16.9}, "log10_of_the_share_of_10_Pa_of_this_reactant_that_this_step_alone_would_split_at_equilibrium": -10.8}}}], "these_channels_together": {"conditions": "10 Pa of the vapour in 100 Pa of N2. In ωB97M-V at 300 °C the fastest is cyclo[C(CH2CH3)CH2CH2CH2CH] → cyclo[C(CH2)CH2CH2CH2CH] + CH3, which has only a ceiling. It's for single molecules, with no oligomer counted.", "fastest_of_them_at_300_°C": {"ωB97M-V": "cyclo[C(CH2CH3)CH2CH2CH2CH] → cyclo[C(CH2)CH2CH2CH2CH] + CH3", "PBE0-D3(BJ)": "cyclo[C(CH2CH3)CH2CH2CH2CH] → cyclo[C(CH2)CH2CH2CH2CH] + CH3", "r²SCAN-D4": "cyclo[C(CH2CH3)CH2CH2CH2CH] → cyclo[C(CH2)CH2CH2CH2CH] + CH3", "ωB97M(2)": "cyclo[C(CH2CH3)CH2CH2CH2CH] → cyclo[C(CH2CH3)CHCH2CHCH] + H2", "CCSD(T)": "cyclo[C(CH2CH3)CH2CH2CH2CH] → cyclo[C(CH2)CH2CH2CH2CH] + CH3"}, "log10_of_the_ceiling_on_the_forward_rate_per_s": {"100 °C": {"ωB97M-V": -22.4, "PBE0-D3(BJ)": -20.3, "r²SCAN-D4": -18.4, "ωB97M(2)": -22.3, "CCSD(T)": -22.2}, "200 °C": {"ωB97M-V": -14.9, "PBE0-D3(BJ)": -13.2, "r²SCAN-D4": -11.1, "ωB97M(2)": -14.9, "CCSD(T)": -14.7}, "300 °C": {"ωB97M-V": -9.6, "PBE0-D3(BJ)": -8.4, "r²SCAN-D4": -5.9, "ωB97M(2)": -9.9, "CCSD(T)": -9.4}, "400 °C": {"ωB97M-V": -5.5, "PBE0-D3(BJ)": -4.5, "r²SCAN-D4": -2.2, "ωB97M(2)": -5.9, "CCSD(T)": -5.3}}, "spread_across_methods_in_powers_of_ten": {"100 °C": 4.0, "200 °C": 3.8, "300 °C": 4.0, "400 °C": 3.7}, "°C_at_which_the_ceiling_on_the_forward_rate_reaches_0.01_per_s": {"ωB97M-V": 510, "PBE0-D3(BJ)": 480, "r²SCAN-D4": 405, "ωB97M(2)": 525, "CCSD(T)": 505}, "°C_at_which_cyclo[C(CH2CH3)CH2CH2CH2CH] → cyclo[C(CH2)CH2CH2CH2CH] + CH3_alone_would_split_1%_of_10_Pa_of_its_reactant_at_equilibrium": {"ωB97M-V": 690, "PBE0-D3(BJ)": 650, "r²SCAN-D4": 560, "ωB97M(2)": 710, "CCSD(T)": 685}}, "species": [{"species": "cyclo[C(CH2CH3)CH2CH2CH2CH]", "spin_in_ωB97M-V": "singlet", "in_PBE0-D3(BJ)": {"bond_lengths_Å": {"C–H": [1.08, 1.09, 1.1], "C–C": [1.33, 1.49, 1.5, 1.51, 1.52, 1.53, 1.54]}, "dipole_moment_D": 0.32, "highest_filled_level_eV": -6.52, "orbital_gap_eV": 6.37, "zero_point_energy_kJ_per_mol": 455.7, "entropy_at_298_K_J_per_mol_K": 354, "atoms_Å": "C 0.000 0.000 0.000; H 0.501 -0.133 0.961; H -0.040 1.070 -0.211; H -1.026 -0.359 0.107; C 0.728 -0.745 -1.103; H 0.231 -0.565 -2.065; H 1.736 -0.330 -1.229; C 0.846 -2.216 -0.904; C 0.385 -2.951 0.106; H -0.163 -2.560 0.954; C 0.652 -4.415 -0.082; H 1.025 -4.904 0.821; H -0.271 -4.941 -0.358; C 1.679 -4.432 -1.225; H 1.565 -5.289 -1.889; H 2.684 -4.483 -0.801; C 1.503 -3.088 -1.942; H 2.449 -2.672 -2.300; H 0.852 -3.173 -2.821"}}, {"species": "cyclo[C(CH2)CH2CH2CH2CH]", "spin_in_ωB97M-V": "doublet", "in_PBE0-D3(BJ)": {"bond_lengths_Å": {"C–H": [1.08, 1.09, 1.1], "C–C": [1.37, 1.39, 1.49, 1.51, 1.53, 1.54]}, "atoms_Å": "C 0.000 0.000 0.000; H 0.613 -0.874 -0.179; H 0.500 0.911 0.302; C -1.366 -0.053 -0.146; C -2.117 -1.155 -0.526; H -1.693 -2.116 -0.787; C -3.573 -0.842 -0.591; H -4.205 -1.636 -0.185; H -3.892 -0.703 -1.634; C -3.679 0.471 0.199; H -3.863 0.239 1.251; H -4.492 1.112 -0.143; C -2.299 1.121 0.058; H -2.024 1.733 0.918; H -2.261 1.770 -0.824"}}, {"species": "CH3", "spin_in_ωB97M-V": "doublet", "in_PBE0-D3(BJ)": {"bond_lengths_Å": {"C–H": [1.08]}, "atoms_Å": "C 0.000 0.000 0.000; H 0.208 0.568 0.894; H -0.318 -1.029 0.076; H 0.110 0.460 -0.970"}}, {"species": "cyclo[C(CH2CH3)CH2CH2CHCH]", "spin_in_ωB97M-V": "doublet", "in_PBE0-D3(BJ)": {"bond_lengths_Å": {"C–H": [1.08, 1.09, 1.1], "C–C": [1.38, 1.48, 1.5, 1.52, 1.54]}, "atoms_Å": "C 0.000 0.000 0.000; H -0.738 -0.716 0.366; H -0.078 0.901 0.612; H -0.272 0.267 -1.022; C 1.402 -0.581 0.054; H 2.115 0.139 -0.369; H 1.465 -1.453 -0.612; C 1.866 -0.977 1.407; C 1.192 -0.885 2.612; H 0.189 -0.492 2.720; C 1.957 -1.358 3.662; H 1.654 -1.392 4.699; C 3.289 -1.826 3.163; H 3.459 -2.884 3.391; H 4.113 -1.282 3.635; C 3.226 -1.568 1.642; H 4.016 -0.887 1.307; H 3.362 -2.489 1.063"}}, {"species": "H", "spin_in_ωB97M-V": "doublet"}, {"species": "cyclo[C(CH2CH3)CHCH2CHCH]", "spin_in_ωB97M-V": "singlet", "in_PBE0-D3(BJ)": {"bond_lengths_Å": {"C–H": [1.08, 1.09, 1.1], "C–C": [1.34, 1.47, 1.49, 1.52]}, "atoms_Å": "C 0.000 0.000 0.000; H 0.378 0.394 -0.944; H 0.101 0.783 0.754; H 0.642 -0.832 0.296; C -1.444 -0.445 -0.135; H -1.528 -1.198 -0.927; H -2.061 0.395 -0.474; C -2.042 -1.000 1.113; C -3.424 -1.485 1.193; H -4.117 -1.480 0.360; C -3.681 -1.923 2.433; H -4.611 -2.337 2.794; C -2.457 -1.752 3.271; H -2.644 -1.106 4.137; H -2.108 -2.708 3.681; C -1.473 -1.153 2.322; H -0.461 -0.890 2.594"}}, {"species": "H2", "spin_in_ωB97M-V": "singlet", "in_PBE0-D3(BJ)": {"bond_lengths_Å": {"H–H": [0.74]}, "atoms_Å": "H 0.000 0.000 0.000; H -0.017 0.678 -0.309"}}], "relaxed_again_in_plane_waves": {"method": "From the same search, relaxed in rev-vdW-DF2 with the spin held, and with vibrations by finite differences. Its entropy is harmonic, at 1 bar, with softer modes raised to 50 cm⁻¹.", "species": [{"species": "cyclo[C(CH2CH3)CH2CH2CH2CH]", "in_rev-vdW-DF2": {"spin": "singlet", "entropy_at_298_K_J_per_mol_K": 353, "wavenumbers_cm⁻¹_(imaginary_as_negative)": "86 149 201 205 271 396 436 577 631 736 802 811 858 876 898 938 966 1008 1019 1052 1073 1111 1124 1189 1194 1237 1249 1273 1281 1299 1351 1365 1419 1430 1435 1448 1452 1457 1652 2892 2895 2898 2911 2943 2947 2953 2964 3002 3010 3016 3094"}}]}, "run_times": ["search over shapes, conformers and spins, with the learned potential OrbMol-v2, 6 runs (2 to 19 atoms): 13 to 42 s each on 4 vCPUs (AMD EPYC, Intel Xeon).", "rev-vdW-DF2 relaxations and vibrations in plane waves, in the DFT code (19 atoms): 1,045 s on 8 vCPUs (AMD EPYC).", "single points in four functionals in plane waves, in the DFT code, 9 runs (1 to 19 atoms): 44 to 235 s each on 8 vCPUs (AMD EPYC).", "PBE0-D3(BJ) relaxations and vibrations, in the DFT code, 3 runs (17 to 19 atoms): 49 to 66 s each on 8 vCPUs (AMD EPYC).", "single points in four functionals, with PBE0's charges and bond orders, in the DFT code, 4 runs (17 to 19 atoms): 47 to 73 s each on 8 vCPUs (AMD EPYC).", "survey of the ways to fall apart, with the learned potential OrbMol-v2 (19 atoms): 52 s on 4 vCPUs (AMD EPYC).", "CCSD(T) in a triple-zeta basis, and MP2 in a quadruple-zeta one, in the DFT code, 5 runs (15 to 19 atoms): 129 to 744 s each on 16 vCPUs (AMD EPYC).", "PBE0-D3(BJ) relaxations and vibrations, in the DFT code, 4 runs (1 to 15 atoms): 3 to 79 s each on 4 vCPUs (AMD EPYC).", "single points in four functionals, with PBE0's charges and bond orders, in the DFT code, 4 runs (1 to 15 atoms): 4 to 95 s each on 4 vCPUs (AMD EPYC).", "CCSD(T) in a triple-zeta basis, and MP2 in a quadruple-zeta one, in the DFT code, 3 runs (1 to 4 atoms): 2 to 4 s each on 4 vCPUs (AMD EPYC).", "search for a saddle point, with the learned potential OrbMol-v2, 4 runs (19 atoms): 137 to 325 s each on 4 vCPUs (AMD EPYC, Intel Xeon).", "PBE0-D3(BJ) saddle search and vibrations, in the DFT code (19 atoms): 83 s on 8 vCPUs (AMD EPYC)."]}